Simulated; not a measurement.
{"formula": "InGa3O6", "space_group": "P-1", "property": "point defect", "of": {"defect": "N on O's site", "site": ["O", "2i", 0.4555, 0.3527, 0.9321]}, "method": {"name": "r²SCAN supercell at one k-point, searched from several starting structures in PBEsol, corrected for its size, and set against HSE06's band edges", "program": "VASP 6.6.1, with our DFT code for the band edges and the permittivity, and pydefect 0.10.1 for the correction", "known_error": "Twenty-four acceptors' levels were 0.26 eV from measured ones on average, and mostly too deep; formation energies were 0.5 eV off for Schottky and Frenkel pairs, nearly all in halides, and a like calculation of neutral oxygen vacancies was 0.8 eV off."}, "notes": ["N₂ and O₂ are taken as no richer than at 1000 K and 1 bar, and all else is at 0 K.", "Each charge's spin was chosen in PBEsol, at a k-point that splits degenerate levels, so a higher one may be the true one. Only the nearest neighbours are listed, so longer bonds may be left out. HSE06 often makes so wide a gap too narrow, by a few tenths of an eV or, in the widest, by over 2 eV, so levels may lie further from one edge or both than is given, and one just inside the true gap may be missed. The edges' error also passes into the formation energies of charged states, and of those with a shallow or localised carrier.", "The remaining notes are on the crystal's structure and ground state.", "The gap in r²SCAN is typically 20 to 30% too narrow, by our tests."], "structure": {"cell": {"a": 6.289, "b": 6.498, "c": 6.677, "alpha": 72, "beta": 61.95, "gamma": 75.79}, "sites": [["In", "2i", 0.0768, 0.3118, 0.195], ["Ga", "2i", 0.1081, 0.1729, 0.7089], ["Ga", "2i", 0.4052, 0.8117, 0.2941], ["Ga", "2i", 0.4222, 0.6883, 0.8169], ["O", "2i", 0.0628, 0.6664, 0.0614], ["O", "2i", 0.1295, 0.9665, 0.2635], ["O", "2i", 0.2392, 0.3233, 0.4042], ["O", "2i", 0.3013, 0.6778, 0.6035], ["O", "2i", 0.3683, 0.0101, 0.7688], ["O", "2i", 0.4555, 0.3527, 0.9321]], "relaxed_in": "r²SCAN", "starting_structure": "an ordered model of a disordered alloy, made by putting other elements into a structure from the Materials Project or the Crystallography Open Database and relaxing it with the learned potential PET-OMat"}, "values": {"host_band_gap_eV": 3.76, "stable_charges": [1, 0, -1], "transition_levels": [{"charges": "+1/0", "above_valence_band_eV": 1.07, "below_conduction_band_eV": 2.69}, {"charges": "0/-1", "above_valence_band_eV": 1.88, "below_conduction_band_eV": 1.89}], "formation_energy_with_fermi_level_at_valence_band_top_eV": {"+1": 1.83, "0": 2.9, "-1": 4.77}, "formation_energy_with_fermi_level_in_mid_gap_eV": 2.89, "growth_for_these_energies": {"favours_the_defect": "most", "chemical_potentials_from_elements_at_0_K_eV": {"N": -1.03, "O": -3.09}, "in_equilibrium_with": ["the phases into which the crystal would decompose, in its place", "elemental In", "N₂ gas at 1000 K and 1 bar", "solid Ga₂O₃ from the Materials Project"]}, "unpaired_electrons": {"+1": 2, "0": 1, "-1": 0}, "capture_of_a_carrier": {"charge_before": 0, "captures": "electron", "zero_phonon_line_eV": 1.89, "relaxation_energy_eV": 0.97, "mean_phonon_energy_meV": 57, "huang_rhys_factor": 16.9, "classical_barrier_to_nonradiative_capture_eV": 0.22, "emission_peak_if_radiative_eV": 0.92, "emission_width_at_300_K_eV": 0.62}}, "ground_state": {"method": "r²SCAN", "program": "our DFT code", "energy_above_hull_meV_per_atom": 12, "magnetic_order": "none"}, "notes_on_the_results": {"notes": ["Charges from +1 to −1 were calculated, in a supercell of 80 atoms whose images lie 9.7 Å apart. There, at one mean-value k-point, away from Γ, VASP relaxed nine defect structures with PBEsol, and then, with r²SCAN, the best at each charge that the defect held. A relaxation stops, often at its first step in the second functional, once it is predicted to gain under 4 meV more in the first or 8 meV in the second, and that gain is counted. One that runs out of steps may have up to 50 meV left. The size correction (after Kumagai and Oba) uses a static permittivity of 9.4 to 12.1 by axis. Of three sites it is on the one that is lowest at a charge of −1, by 0.05 and 0.45 eV in PBEsol. Its other charges were started only there, and on another site its levels may differ. Of the six sites that O has, only three were calculated.", "Aligned by the mean electrostatic potential, HSE06's valence-band top lies 0.84 eV below r²SCAN's, and its conduction-band bottom 0.29 eV above r²SCAN's, whose gap is 2.63 eV with the supercell's settings. Unless it is said below, a deep level stays put while those edges move, so its depth changes by that edge's shift.", "At a charge of −1, it has 3 Ga at 1.85 to 1.97 Å and 1 In at 2.14 Å, where O had 3 Ga at 1.87 to 2.08 Å and 1 In at 2.22 Å. At a charge of 0, with one unpaired electron and 63% of the atoms' spin on one N, it has 3 Ga at 1.90 to 2.04 Å and 1 In at 2.32 Å, where O had 3 Ga at 1.87 to 2.08 Å and 1 In at 2.22 Å. At a charge of +1, with two unpaired electrons and 67% of the atoms' spin on one N, it has 3 Ga at 1.92 to 2.26 Å and 1 In at 2.43 Å, where O had 3 Ga at 1.87 to 2.08 Å and 1 In at 2.22 Å.", "These energies put the crystal 12 meV per atom above its competing phases of other formulas, which is within the functional's error, so it is taken as level with them, which narrows the chemical potentials' range or fixes them.", "At a charge of 0 the defect can capture an electron from the conduction-band bottom, which frees 1.89 eV. The atoms then move, by 2.0 amu^½ Å in mass-weighted distance, and give 0.97 eV to phonons, so the emission peaks at 0.92 eV. Of that relaxation, 0.34 eV is the correction for the cell's size, mostly for the ions' polarisation beyond it. The motion and its forces are only those within the cell. By the forces that set off that motion, the phonons' mean energy is 57 meV, and so the Huang–Rhys factor is 17. That makes the band 0.55 eV wide at half its height in the cold, and 0.62 eV at 300 K. The two states' parabolas cross 0.22 eV up, which is the classical barrier to capture without light. Any error in HSE06's gap passes into these energies. Stiff modes rule the phonons' mean energy, so the Huang–Rhys factor is a lower bound. In our tests in GaN, this method's emission peaks were 0.15 to 0.9 eV too low."]}, "run_times": {"this_property": ["Our DFT code, r²SCAN single point (20 atoms, 48 k-points): 10 s on 4 vCPUs (AMD EPYC).", "Our DFT code, HSE06 single point with band energies (20 atoms, 48 k-points, bands at 3 k-points): 2.9 min on 16 vCPUs (AMD EPYC).", "Our DFT code, r²SCAN single point with band energies (20 atoms, 100 k-points, bands at 4 k-points): 9 s on 16 vCPUs (AMD EPYC).", "Our DFT code, r²SCAN DFPT Γ-point phonons, permittivity and Born charges with their ground state (20 atoms, 80 k-points, 80-point k-mesh for the density and further k-points of its own for the field's response): 2.5 min on 16 vCPUs (AMD EPYC).", "pydefect, finite-size charge corrections, 11 runs: 2 to 3 s each on 4 vCPUs (AMD EPYC), summing to 25 s.", "Its runs, timed or not, include those on the perfect crystal, and any on an element, but not those behind its hull of competing phases."]}}